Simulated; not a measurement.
{"step": "cyclo[CH(CH2CH3)CH2CH2CH2CH2]* → cyclo[C(CH2CH3)CH2CH2CH2CH2]* + H*", "face": "NiAl(110)", "about": "Part of a network of reactions for the thermal atomic layer deposition of NiAl on itself. The slab was cut from the crystal at rev-vdW-DF2's lattice (a = 2.881 Å), and is 6.2 Å thick, with its lowest 50% of atoms held and Al and Ni outermost. In rev-vdW-DF2 it had the lowest surface energy of 8 endings of 5 low-index faces that aren't polar, each in its smallest cell, at chemical potentials midway between those of the film's equilibria with its two neighbouring solids. In rev-vdW-DF2's tests of this slab with Cl, CO and an adatom, a finer k-mesh than the energies' moved an energy of adsorption by up to 0.02 eV (1.2%), a wider cell (where the site was the same) by 0.01 eV (1.1%), and more held layers by 0.04 eV (2.9%), where the percentages are of those energies' mean size.", "method": "Plane-wave PAW DFT in our DFT code. rev-vdW-DF2 made the structures and vibrations, from starts that learned potentials proposed, and r²SCAN+rVV10, optB88-vdW and RPBE are single points on those structures. optB88-vdW is close kin to rev-vdW-DF2, so their agreement shows little, and RPBE has no dispersion, so it binds large fragments too weakly. A star marks what is adsorbed. Each fragment is alone in its cell on a clean face, where a film that grows is crowded and rough. Energies are electronic, with no zero-point energy unless they say so. The slab is Al32Ni32, with its lowest 32 atoms held, in a cell of 0.94 nm² by 25 Å, with a dipole correction. Its k-mesh is 2×2 shifted for structures and 3×3 for energies, which are extrapolated from a Gaussian smearing of 0.2 eV. Each energy had a search for lower electronic states. rev-vdW-DF2's also tested for a magnet, and the other methods have spin only where it found one. Wavenumbers are with the slab held still, so by the reduced mass the stretch of a bond to one of its atoms is too low, by up to about half where that atom is much the lighter. Reactants and products are each at their lowest found, and apart, from runs that aren't among those timed here. Free molecules and solids were relaxed in rev-vdW-DF2 too, in cells and meshes of their own, and each method has one cutoff for them and the slab. Atoms count as bonded within 1.22 times the sum of their covalent radii plus 0.1 Å, and hollows of different stacking aren't told apart.", "search": "The learned potential PET-MAD began 18 scans and 40 guesses with the bonds half made, and refined the lowest, which it also tried at 24 other places. Another learned potential climbed from 32 copies of the lowest tops. DFT tried 4 of the lowest paths, and a lower one may exist. Moves between sites and conformers are taken to be faster than the step. One calculator jumped between all these structures, which is the likely cause of any warning on its trajectory's energy.", "known_errors": ["Against 15 barriers of small molecules on Ru, Rh, Ir and NiAl, derived from measurements (three are those of functionals that match molecular beams, one of them RPBE), the mean absolute error was 0.41 eV (46% of the mean size) in rev-vdW-DF2, 0.50 (55%) in r²SCAN+rVV10, 0.35 (39%) in optB88-vdW and 0.16 (18%) in RPBE. On average rev-vdW-DF2 put the 7 from the gas 0.56 eV (77%) too low, the 5 splittings on the surface 0.29 eV (31%) too low and the 3 recombinations 0.28 eV (22%) too high. In rev-vdW-DF2, 29 differences between them of over 0.2 eV (0.87 on average) were 58% off, and 86% had the right sign. So rev-vdW-DF2 missed our pass mark (0.2 eV and 25%, with differences under 50% off and 85% right in sign). RPBE met it. Trends between faces are barely tested. No measured case had a halogen, a precursor or a large ligand, or was on Mo or a silicide.", "A random 162 steps were searched again on PET-MAD alone, about three times as hard and from another seed. In rev-vdW-DF2 its top was over 0.1 eV lower (about 14% of a typical barrier) in 24, and that much higher in 11. Only 10 of the lower ones were converged saddles that lead to the products, and those were at most 0.5 eV lower.", "As a test of the program alone, VASP made r²SCAN+rVV10 single points on the same structures for 1099 steps of smaller fragments without spin. Its barriers differed from our DFT code's by a mean 0.004 eV (0.6% of their mean size), and by at most 0.03."], "outcome": "The top is a saddle that was converged on DFT's forces, with a negative curvature along its mode. DFT relaxations from its two sides gave the structures before and after it. Those could stop at 0.05 eV/Å, so either may be a shelf and no true minimum.", "top_above_the_reactants_eV": {"rev-vdW-DF2": 1.51, "r²SCAN+rVV10": 1.44, "optB88-vdW": 1.59, "RPBE": 1.7, "range": "0.26 eV, 17% of their mean size (0.15 eV without RPBE)"}, "top_above_the_free_molecule_eV": {"rev-vdW-DF2": 0.96, "r²SCAN+rVV10": 0.86, "optB88-vdW": 0.91, "RPBE": 2.04, "range": "1.18 eV, 99% of their mean size (0.10 eV without RPBE)", "signs": "agree"}, "reaction_energy_eV": {"rev-vdW-DF2": 0.88, "r²SCAN+rVV10": 0.84, "optB88-vdW": 0.93, "RPBE": 1.25, "range": "0.41 eV, 42% of their mean size (0.09 eV without RPBE)", "signs": "agree"}, "rates": {"about": "By transition-state theory, at kT/h over the highest in free energy of the top and the two sides, with no tunnelling, diffusion or count of equivalent paths. Where two fragments meet, a constant is per site, and is to be multiplied by both coverages. The adsorbate's atoms vibrate harmonically on a rigid slab, with imaginary modes and those under 50 cm⁻¹ raised to that, which understates the entropy of what is loosely bound.", "°C": [200, 300, 400], "forward": {"rev-vdW-DF2_zero_point_change_to_the_top_eV": -0.26, "rev-vdW-DF2_prefactor_over_the_top_at_300_°C_per_s": "7.7e+11", "log10_rate_constant_per_s": {"rev-vdW-DF2": [-1.5, 0.9, 2.6], "r²SCAN+rVV10": [-0.7, 1.5, 3.1], "optB88-vdW": [-2.3, 0.2, 2.0], "RPBE": [-3.5, -0.8, 1.2], "range": [2.8, 2.3, 1.9], "range_without_RPBE": [1.6, 1.3, 1.1]}}, "backward": {"rev-vdW-DF2_zero_point_change_to_the_top_eV": -0.1, "rev-vdW-DF2_prefactor_over_the_top_at_300_°C_per_s": "9.7e+12", "log10_rate_constant_per_s": {"rev-vdW-DF2": [7.3, 8.3, 9.0], "r²SCAN+rVV10": [7.6, 8.6, 9.3], "optB88-vdW": [7.0, 8.1, 8.9], "RPBE": [9.1, 9.9, 10.4], "range": [2.1, 1.8, 1.5], "range_without_RPBE": [0.6, 0.5, 0.4]}}, "from_the_gas": {"about": "Of an ideal gas that is trapped at every collision, and then either leaves or takes this step, on 15 sites a nm².", "collisions_per_site_and_s_at_10_Pa": [8100.0, 7400.0, 6800.0], "log10_chance_per_collision": {"rev-vdW-DF2": [-12.6, -11.1, -10.0], "r²SCAN+rVV10": [-11.5, -10.2, -9.2], "optB88-vdW": [-12.0, -10.6, -9.6], "RPBE": [-24.0, -20.5, -18.0], "range": [12.5, 10.3, 8.8], "range_without_RPBE": [1.1, 0.9, 0.8]}}}, "in_rev-vdW-DF2": {"apart": {"cyclo[CH(CH2CH3)CH2CH2CH2CH2]*": "no bond to the slab", "cyclo[C(CH2CH3)CH2CH2CH2CH2]*": "C to 1 Al", "H*": "H to 1 Al and 2 Ni"}, "along_the_path": {"before": {"eV_against_the_top_on_the_structures_mesh": -1.53, "parting_C8–H9_Å": 1.12, "bonded": "no bond to the slab"}, "top": {"eV_against_the_top_on_the_structures_mesh": 0.0, "parting_C8–H9_Å": 2.35, "bonded": "H to 1 Al and 1 Ni"}, "after": {"eV_against_the_top_on_the_structures_mesh": -0.04, "parting_C8–H9_Å": 3.33, "bonded": "H to 1 Al and 1 Ni"}}, "at_the_top": {"bonds_to_the_slab_Å": {"H9–Ni(s)": [1.58], "H9–Al(s)": [1.97]}, "own_bonds_Å": {"C1–C5": 1.52, "C5–H6": 1.18, "C5–C8": 1.45, "C8–C10": 1.48, "C10–C13": 1.54, "C13–C16": 1.54, "C8–C19": 1.49, "C16–C19": 1.54}, "bader_charge_e": -0.26, "bader_charges_e": {"C1": 0.03, "C5": 0.0, "C8": -0.03, "C10": 0.0, "C13": 0.04, "C16": 0.04, "C19": 0.03}, "work_function_eV": {"clean": 4.89, "with_it": 3.74}, "d_band_centre_of_the_bonded_atoms_when_clean_eV": -1.53, "moment_of_the_cell_μB": 0.32, "largest_move_of_a_slab_atom_Å": 0.08, "wavenumbers_cm-1": "43i 37 41 64 86 106 119 174 192 218 230 267 408 468 562 571 660 682 709 806 830 863 889 935 946 950 977 1013 1035 1091 1110 1154 1160 1176 1207 1211 1237 1266 1275 1296 1318 1360 1371 1377 1383 1429 1434 1437 1443 1447 2028 2618 2815 2914 2917 2925 2931 2942 2955 2986 2994 2996 3003", "structure_Å": "C1 0.00 0.00 3.48; H2 -0.02 0.14 4.57; H3 -0.97 -0.41 3.17; H4 0.10 1.00 3.02; C5 1.14 -0.92 3.06; H6 1.06 -1.07 1.90; H7 0.98 -1.96 3.40; C8 2.49 -0.48 3.36; H9 2.95 0.22 1.17; C10 3.64 -1.41 3.39; H11 3.89 -1.77 2.36; H12 3.42 -2.35 3.94; C13 4.82 -0.60 3.99; H14 5.78 -0.87 3.53; H15 4.89 -0.80 5.07; C16 4.43 0.87 3.75; H17 4.74 1.18 2.73; H18 4.90 1.56 4.46; C19 2.89 0.87 3.82; H20 2.42 1.70 3.26; H21 2.56 1.00 4.88; Al(s) 3.38 -1.26 -0.05; Ni(s) 2.54 1.05 -0.11"}}, "notes": ["In RPBE the reactant lies above the free molecule at this structure, so that method's rates here mean little.", "No barrier was sought between the gas and its adsorbed state."], "run_times": ["a search for a fragment's poses with the learned potential PET-MAD (85 atoms): 664 s on 16 vCPUs (AMD EPYC).", "a search for a step's saddles with the learned potential PET-MAD (85 atoms): 1,568 s on 16 vCPUs (AMD EPYC).", "rev-vdW-DF2 search for a saddle and its ends in our DFT code, with the learned potential PET-MAD choosing the steps, 2 runs (85 atoms): 275 to 1,607 s each on 16 vCPUs (AMD EPYC).", "rev-vdW-DF2 relaxation of a slab in our DFT code (64 atoms): 23 s on 16 vCPUs (AMD EPYC).", "rev-vdW-DF2 single point on a slab in our DFT code, with a search for lower electronic states, 3 runs (64 to 85 atoms): 12 to 379 s each on 16 vCPUs (AMD EPYC).", "r²SCAN+rVV10 single point on a slab in our DFT code, with a search for lower electronic states, 2 runs (64 to 85 atoms): 68 to 291 s each on 16 vCPUs (AMD EPYC, Intel Xeon).", "optB88-vdW single point on a slab in our DFT code, with a search for lower electronic states, 2 runs (64 to 85 atoms): 25 to 212 s each on 16 vCPUs (AMD EPYC).", "RPBE single point on a slab in our DFT code, with a search for lower electronic states, 2 runs (64 to 85 atoms): 17 to 160 s each on 16 vCPUs (AMD EPYC).", "searches for saddles and their ends with a learned potential, and not DFT (85 atoms): 26 s on one shared H100.", "rev-vdW-DF2 force constants of an adsorbate by finite differences in our DFT code, 4 runs (85 atoms): 307 to 399 s each on 16 vCPUs (AMD EPYC)."]}